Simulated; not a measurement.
{"property": "migration barrier of a dopant or an impurity", "host": "WSe2", "host_structure": "bulk 2H", "guest": "Ga", "defect": "interstitial Ga", "charge": 1, "unpaired_electrons": 0, "choice_of_charge": "A rough first look in r²SCAN tried the charges +3 and +1. This one was taken as the lowest of those over part of the gap. It needn't be the stable one at a given Fermi level.", "definition": "The highest point of the lowest path that was found on which the guest can travel without end in at least one direction, counted from the defect's lowest form (a form is a relaxed local minimum), at a fixed charge and spin. As for diffusion in equilibrium, the path needn't pass through that form, though a guest that starts there has to get out of it first. The guest may take a host atom's site while that atom stays beside it (within 3.3 Å for the lowest form, unless the path has a lower one, and about 4.7 Å on the way, or 0.3 Å more in the larger cell). It leaves out the energy to form the defect, and any trapping at others.", "method": "Plane-wave PAW DFT in our DFT code, on the host's measured lattice (Schutte et al., 1987, doi:10.1016/0022-4596(87)90057-0), with the supercell fixed and all atoms free, but for one far atom in each layer, whose two coordinates along the layer were fixed to keep the layers in register. Forms were relaxed from many starts and joined by climbing-image elastic bands, in r²SCAN at 420 eV, in 72 sites with one mean-value k-point. The search then went on from its low forms and hops in 192 sites with one mean-value k-point. In all it took 55 relaxations and 24 bands in r²SCAN. r²SCAN's barrier is from single points on the deciding structures, at 520 eV with 2×2×2 k-points. HSE06's adds to each of those the change from r²SCAN to HSE06 in the 72-site cell, where both relaxed the forms and the bands. HSE06 had no search of its own. The barrier has no spin polarisation. Single points at 420 eV, with the searches' k-points, then tested the lowest form and the highest saddle against r²SCAN's triplet and, if that lay under 2.5 eV above, against a start with opposite spins. Warnings about magnetism can come from those. A charged cell has a uniform background, and no correction, which would nearly cancel in a barrier. There is no zero-point, thermal, spin–orbit or added dispersion term.", "known_errors": "Against measured barriers of interstitials, r²SCAN missed 13 in covalent semiconductors, mostly silicon, by 0.11 eV on average (at worst 0.75 too low); 5 of H, Li and He in TiO₂, SnO₂ and In₂O₃ by 0.42 eV on average (at worst 1.15 too low); and 10 loosely measured ones, most in nitrides, by 0.43 eV on average (at worst 1.15 too low). HSE06 did about as well. None was of a halogen or in HfO₂, ZrO₂ or Al₂O₃, and a measured barrier can include trapping or be along a harder direction. The search can miss a lower form or path. A second one, with other random starts and twice the effort, moved 3 of 97 barriers by over 0.1 eV. VASP, on the same structures, came within 0.02 eV of 18 r²SCAN barriers of closed-shell defects in hosts with a gap, on average, and 0.11 at worst.", "doubts": ["Some of these results are doubtful; see the notes after them."], "migration_barrier_eV": {"r2SCAN": 1.36, "HSE06": 1.36}, "r2SCAN_barrier_is_for_travel": "within the (0 0 1) plane", "directions": {"about": "These are r²SCAN's as relaxed, and those by extent count from form A. Directions and planes are in the conventional cell, and stand for their equivalents, which together may span more dimensions than one path does. All but the lowest had a lighter search, and so are upper bounds.", "r2SCAN_barriers_by_extent_of_travel_eV": {"within the (0 0 1) plane": 1.36, "in all three dimensions": 4.17}}, "path": {"about": "Structures and energies here are r²SCAN's as relaxed, before the final single points, and energies count from form A. A letter stands for all of a form's copies by symmetry, and a hop may be taken either way. Up to five of the lowest forms are listed, with those on the path. Other atoms than those named may lie well off their sites.", "forms": {"A": {"r2SCAN_energy_eV": 0.0, "is": "Ga between the sites. Nearest to the guest are 6 Se at 2.58 to 2.59 Å."}, "B": {"r2SCAN_energy_eV": 2.16, "is": "Ga between the sites. Nearest to the guest are 1 Se at 2.25 Å, 3 Se at 2.49 to 2.51 Å and 1 W at 2.54 Å."}, "C": {"r2SCAN_energy_eV": 3.91, "is": "Ga between the sites. Nearest to the guest are 3 Se at 2.24 to 2.38 Å and 3 W at 2.44 to 2.48 Å."}}, "hops": [{"hop": 1, "between": ["A", "A"], "largest_moves": "Ga by 3.3 Å", "r2SCAN_energies_along_it_eV": [0.0, 0.12, 0.73, 1.2, 1.36, 1.34, 1.01, 0.43, 0.1, 0.0], "is_the_highest": true}], "a_sequence_of_hops_that_repeats": [1], "at_the_highest_saddle": "Nearest to the guest are 4 Se at 2.38 to 2.50 Å."}, "r2SCAN_as_relaxed_by_sites_in_the_supercell_eV": {"72": 1.49, "192": 1.36, "72, for the larger cell's form and saddle": 1.49}, "structures": {"about": "The cells are the host's measured ones. The atoms are those within 4.5 Å of the guest, in Å from it, as r²SCAN relaxed them. The saddle needn't lie beside the lowest form.", "space_group": "P6_3/mmc (194)", "conventional_cell_ang": [[3.282, 0.0, 0.0], [-1.641, 2.842, 0.0], [0.0, 0.0, 12.96]], "supercell_ang": [[13.128, 0.0, 0.0], [-6.564, 11.369, 0.0], [0.0, 0.0, 25.92]], "lowest_form": ["Ga 0.00 0.00 0.00", "Se 0.00 -1.95 -1.69", "Se 0.00 1.95 1.69", "Se -1.69 0.98 -1.69", "Se 1.69 -0.98 1.69", "Se 1.69 0.98 -1.69", "Se -1.69 -0.98 1.69", "W 1.65 0.95 3.33", "W -1.65 -0.95 -3.33", "W -1.65 0.95 3.33", "W 1.65 -0.95 -3.33", "W 0.00 -1.91 3.33", "W 0.00 1.91 -3.33", "Se -3.28 -1.89 -1.64", "Se 3.28 1.89 1.64", "Se -3.28 1.89 1.64", "Se 3.28 -1.89 -1.64", "Se 0.00 3.79 -1.64", "Se 0.00 -3.79 1.64"], "highest_saddle": ["Ga 0.00 0.00 0.00", "Se -0.01 0.25 2.37", "Se -0.01 -1.87 -1.55", "Se 1.67 1.12 -1.48", "Se -1.69 1.11 -1.47", "W -0.01 0.13 -3.16", "Se 1.60 -2.61 1.98", "Se -1.63 -2.62 1.98", "Se 3.24 0.21 1.99", "Se -3.27 0.21 2.00", "Se 1.62 3.02 2.00", "Se 3.26 -1.76 -1.41", "Se -1.65 3.01 2.00", "Se -3.29 -1.76 -1.42", "W -0.01 -1.75 3.75", "Se -0.01 3.95 -1.41", "W 1.70 1.19 3.78", "W -1.73 1.19 3.78", "W 1.68 -2.72 -3.15", "W -1.70 -2.73 -3.15"]}, "notes_on_the_results": {"doubts": ["r²SCAN's barrier changed by -0.13 eV from the smaller supercell to the larger, so it may not be converged in the cell's size. The larger has twice as many layers but is only 15% wider, so the guest is hardly more dilute along them."]}, "warnings_in_any_run_including_those_set_aside": {"cutoff_below_recommended": "The cutoff of 420 eV is below the recommended 500 eV.", "neb_end_point": "The first end point has a residual force of 0.0783 eV/Å, so the barrier from this end point is underestimated.", "neb_electronic_states": "The barrier may be based on energies from two different electronic states.", "barrier_in_doubt": "The path is highest at an end point, so it has no barrier, to the accuracy of force_tolerance.", "lost_moment": "An atom or the cell lost its initial magnetic moment."}, "run_times": ["a first look at one charge, with several r²SCAN relaxations side by side, in our DFT code (73 atoms): 344 s on 16 vCPUs (AMD EPYC).", "a stretch of the search, which is many r²SCAN relaxations and elastic bands, in our DFT code (73 atoms): 6,180 s on 16 vCPUs (AMD EPYC).", "r²SCAN single point, in our DFT code, 2 runs (73 atoms): 37 to 38 s each on 16 vCPUs (AMD EPYC).", "a stretch of the search, which is many r²SCAN relaxations and elastic bands, in our DFT code (193 atoms): 4,563 s on 32 vCPUs (AMD EPYC).", "r²SCAN single point, at the higher cutoff and on the finer mesh, in our DFT code, 2 runs (193 atoms): 634 to 680 s each on 16 vCPUs (AMD EPYC).", "relaxations in r²SCAN and then in HSE06, in our DFT code (73 atoms): 149 s on 16 vCPUs (AMD EPYC).", "elastic bands in r²SCAN and then in HSE06, with their ends' relaxations, in our DFT code (73 atoms): 870 s on 16 vCPUs (AMD EPYC).", "HSE06 single point, in our DFT code (73 atoms): 126 s on 16 vCPUs (AMD EPYC).", "r²SCAN single points that test a closed shell against spin-polarised states, in our DFT code (193 atoms): 610 s on 32 vCPUs (AMD EPYC).", "r²SCAN and HSE06 single points that test a closed shell against spin-polarised states, in our DFT code, 2 runs (73 atoms): 700 to 833 s each on 16 vCPUs (AMD EPYC)."]}